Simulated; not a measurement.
{"formula": "KAu(IO3)4", "space_group": "C2", "property": "point defect", "of": {"defect": "S on O's site", "site": ["O", "4c", 0.1177, 0.82, 0.4043]}, "method": {"name": "r²SCAN supercell at one k-point, searched from several starting structures in PBEsol, corrected for its size, and set against HSE06's band edges", "program": "VASP 6.6.1, with our DFT code for the band edges and the permittivity, and pydefect 0.10.1 for the correction"}, "notes": ["The remaining notes are on the crystal's structure and ground state.", "In our tests on compounds of Rh, Ir, Pd, Pt or Au with oxygen or a halogen, the gap in r²SCAN was typically 30 to 50% narrower than HSE06's, which may itself be too wide."], "caution": "Some of these results are doubtful; see the notes after them.", "values": {"stable_charges": null, "transition_levels": null, "formation_energy_with_fermi_level_at_valence_band_top_eV": null, "formation_energy_with_fermi_level_in_mid_gap_eV": null}, "structure": {"cell": {"a": 13.477, "b": 5.485, "c": 8.373, "beta": 108.96}, "sites": [["K", "2a", 0, -0.008, 0], ["Au", "2b", 0, 0.8187, 0.5], ["I", "4c", 0.1533, 0.506, 0.3423], ["I", "4c", 0.1786, 0.5553, 0.8341], ["O", "4c", 0.0263, 0.4297, 0.1983], ["O", "4c", 0.1029, 0.8366, 0.7308], ["O", "4c", 0.1177, 0.82, 0.4043], ["O", "4c", 0.15, 0.3466, 0.5291], ["O", "4c", 0.1984, 0.1473, 0.1888], ["O", "4c", 0.1962, 0.6819, 0.0409]], "relaxed_in": "r²SCAN", "starting_structure": "a calculated one from the Materials Project"}, "ground_state": {"method": "r²SCAN", "program": "our DFT code", "energy_above_hull_meV_per_atom": 0, "magnetic_order": "none"}, "notes_on_the_results": {"notes": ["Charges from +4 to −2 were calculated, in a supercell of 72 atoms whose images lie 10.0 Å apart. There, at one mean-value k-point, away from Γ, VASP relaxed 25 defect structures with PBEsol, and then, with r²SCAN, the best at each charge that the defect held. A relaxation stops, often at its first step in the second functional, once it is predicted to gain under 4 meV more in the first or 8 meV in the second, and that gain is counted. One that runs out of steps may have up to 50 meV left. The size correction (after Kumagai and Oba) uses a static permittivity of 6.8 to 11.2 by axis. Of three sites it is on the one that is lowest at a charge of 0, by 0.57 and 0.84 eV in PBEsol. Its other charges were started only there, and on another site its levels may differ. Of the six sites that O has, only three were calculated.", "The band edges are HSE06's, by our DFT code, 3.7 eV apart. Aligned by the mean electrostatic potential, HSE06's valence-band top lies 0.69 eV below r²SCAN's, and its conduction-band bottom 0.44 eV above r²SCAN's, whose gap is 2.61 eV with the supercell's settings. These values leave out spin–orbit coupling, which widens the ground state's gap by 0.02 eV. Unless it is said below, a deep level stays put while those edges move, so its depth changes by that edge's shift.", "The defect's levels aren't settled, since at a charge of −2 a run didn't finish or didn't settle, and at a charge of +4 the whole cell rearranged. Started from the same rearrangement, the perfect supercell gains nothing that matters in PBEsol, so the rearrangement is the defect's own, and reaches too far for this cell.", "The study goes on without counting those runs of the defect, so none of the numbers below is settled. That leaves no calculated state at a charge of −2, though one there may be stable. It may lie far lower, so any formation energy below may be far too high, and any charge beyond those that were calculated is a guess. As the Fermi level rises through the gap, the defect's charge goes from +4 to +3, then +2, then 0, then −1. (+4/+3) lies 0.87 eV above the valence-band top and 2.87 eV below the conduction-band bottom. (+3/+2) lies 0.89 eV above the valence-band top and 2.85 eV below the conduction-band bottom. (+2/0) lies 1.75 eV above the valence-band top and 1.99 eV below the conduction-band bottom. It takes more than one electron at once (negative U), and there the charge +1 lies 0.11 eV higher. (0/−1) lies 3.02 eV above the valence-band top and 0.72 eV below the conduction-band bottom. But one of the defect's orbitals is on the border between those that move with their band edge and those that don't, which leaves its acceptor level (between 3.02 and 3.45 eV above the valence-band top) unsettled.", "At a charge of 0, it has 1 Au at 2.25 Å and 1 I at 2.41 Å, where O had 1 I at 1.91 Å and 1 Au at 2.00 Å, and lies 0.4 Å off the site. At a charge of −1, with one unpaired electron and 54% of the atoms' spin on one Au, it has 1 Au at 2.26 Å and 1 I at 2.43 Å, where O had 1 I at 1.91 Å and 1 Au at 2.00 Å, and lies 0.5 Å off the site. At a charge of +2, it has 1 O at 1.60 Å, where O had 1 I at 1.91 Å and 1 Au at 2.00 Å (of which 1 Au is now 2.26 Å away and 1 I is now 2.75 Å away), and lies 0.8 Å off the site, and one O atom has moved 1.1 Å towards the defect's site. At a charge of +3, with one unpaired electron and 69% of the atoms' spin on one I and one O, it has 2 O at 1.48 to 1.58 Å, where O had 1 I at 1.91 Å and 1 Au at 2.00 Å (of which 1 Au is now 2.21 Å away and 1 I is now 3.70 Å away), and lies 1.4 Å off the site, and one O atom has moved 1.1 Å off its site. At a charge of +4, it has 2 O at 1.54 Å, where O had 1 I at 1.91 Å and 1 Au at 2.00 Å (of which 1 Au is now 2.21 Å away and 1 I is now 3.79 Å away), and lies 1.4 Å off the site, and one O atom has moved 0.9 Å off its site.", "Formation energy, not settled: 7.11 eV with the Fermi level in mid-gap (1.86 eV at the valence-band top and 6.39 eV at the conduction-band bottom), with chemical potentials, counted from the elements at 0 K, of −5.55 eV for S and 0.00 eV for O, in equilibrium with solid K₂Au(IO₃)₅ from the Materials Project, solid Au₂O₃ from the Materials Project and solid KAu(SO₄)₂ from the Materials Project. By these energies the crystal can't form from I₂ and O₂ at 1000 K and 1 bar (−1.06 eV for I and −1.10 eV for O), so the growth that needs the least of those gases is taken, whether or not it is the best.", "At a charge of +2 the defect can capture an electron from the conduction-band bottom, which frees 1.88 eV. Its luminescence isn't settled, since its levels aren't, so these numbers are only for information. The atoms then move, by 9.2 amu^½ Å in mass-weighted distance, and give 1.00 eV to phonons, so the emission peaks at 0.88 eV. Of that relaxation, 0.18 eV is the correction for the cell's size, mostly for the ions' polarisation beyond it. The motion and its forces are only those within the cell. By the forces that set off that motion, the phonons' mean energy is 27 meV, and so the Huang–Rhys factor is 37. That makes the band 0.39 eV wide at half its height in the cold, and 0.56 eV at 300 K. The two states' parabolas cross 0.19 eV up, which is the classical barrier to capture without light. Any error in HSE06's gap passes into these energies. This capture is at the level (+2/+1), 1.86 eV above the valence-band top and 1.88 eV below the conduction-band bottom. That isn't among the levels above, since the state at a charge of +1 misses being stable by 0.11 eV where it comes nearest. In that state, with one unpaired electron and 58% of the atoms' spin on one I and one O, it has 1 O at 1.51 Å, where O had 1 I at 1.91 Å and 1 Au at 2.00 Å (of which 1 Au is now 2.25 Å away and 1 I is now 2.66 Å away), and lies 0.9 Å off the site, and one O atom has moved 1.1 Å towards the defect's site.", "At a charge of +4, +2 and −2 at least one starting structure didn't settle, or rearranged the whole cell, and is left out.", "These further numbers aren't settled. Another state at a charge of +4 isn't counted, since the whole cell rearranged. If it is counted, then by r²SCAN's own states, at +4, +3, +2, +1, 0 and −1, (+4/+2) lies 1.37 eV above the valence-band top.", "No charge more positive than +4 was calculated, though it may reach one, so a level may be missing, and the formation energy too high. An electron that might trap itself beside it wasn't sought. Only the nearest neighbours are listed, so longer bonds may be left out.", "Another form of this crystal is 2 meV per atom lower, so this one may be unstable to a distortion that this supercell can't hold."], "on_the_method": {"known_error": "This sort of defect wasn't checked systematically, but donors' levels deeper than 0.1 eV were 0.4 eV from measured ones on average, and anion vacancies' 0.6 eV; formation energies were 0.5 eV off for Schottky and Frenkel pairs, nearly all in halides, and a like calculation of neutral oxygen vacancies was 0.8 eV off."}}, "run_times": {"this_property": ["Our DFT code, r²SCAN single point (18 atoms, 36 k-points): 22 s on 4 vCPUs (Intel Xeon).", "Our DFT code, HSE06 single point with band energies (18 atoms, 36 k-points, bands at 3 k-points): 4.1 min on 16 vCPUs (Intel Xeon).", "Our DFT code, r²SCAN single point with band energies (18 atoms, 72 k-points, bands at 4 k-points): 38 s on 4 vCPUs (Intel Xeon).", "Our DFT code, r²SCAN DFPT Γ-point phonons, permittivity and Born charges with their ground state (18 atoms, 50 k-points, further k-points of its own for the field's response): 96 s on 16 vCPUs (Intel Xeon).", "pydefect, finite-size charge corrections, 30 runs: 2 to 4 s each on 4 vCPUs, summing to 71 s.", "Its runs, timed or not, include those on the perfect crystal, and any on an element, but not those behind its hull of competing phases."]}}